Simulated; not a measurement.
{"formula": "Ba12SrCa3Ru8O36", "space_group": "P-3m1", "property": "Mössbauer parameters", "of": {"nucleus": "99Ru"}, "method": {"name": "r²SCAN", "program": "dft", "known_error": "In our tests its isomer shifts missed 11 measured ones by 0.06 mm/s on average, of a range of 1.9."}, "notes": ["The parameters are for atoms at rest. Velocities are for the γ ray of 89.4 keV. The coupling is eQVzz, for the excited level's tabulated quadrupole moment Q of +231 mb (Stone, IAEA, INDC(NDS)-0833, 2021). A site's number counts its element's sites in the structure's order.", "The hyperfine field rests on the calculated magnetic order, leaves out its orbital and dipolar parts, which can be as large, and isn't given as a value. In our tests on two oxides, with parallel spins, it was 0.9 and 2.9 times the measured one.", "The isomer shift is against Ru metal, from the density at the nucleus by a straight line that is fitted to the measured shifts of 11 sites. Four of those are complex ions, which we calculated in salts of our own choice. We haven't compared this nucleus's calculated couplings with measured ones.", "The gradients are those of the magnetic state, whose order, uneven filling of the orbitals or slight distortion can give a site a gradient or an asymmetry that the structure's symmetry forbids.", "The gradient at Ru depends on how its open d shell is filled, which spin–orbit coupling, left out here, can change. In our tests on four salts of Fe with nearly degenerate d orbitals, the splittings were mostly 1.6 to 3 times too large.", "The remaining notes are on the crystal's structure and ground state.", "r²SCAN can choose the wrong magnetic order, or give one to a crystal that really has none."], "caution": "The crystal's structure or ground state is in some doubt; see the notes after the results.", "values": {"sites": {"Ru1": {"isomer_shift_mm_per_s": 0.09, "quadrupole_coupling_mm_per_s": -0.02, "Vzz_1e21_V_per_m2": -0.31, "asymmetry": 0, "Vzz_axis": "along c", "contact_hyperfine_field_T": null}, "Ru2": {"isomer_shift_mm_per_s": 0.09, "quadrupole_coupling_mm_per_s": -0.02, "Vzz_1e21_V_per_m2": -0.29, "asymmetry": 0, "Vzz_axis": "along c", "contact_hyperfine_field_T": null}, "Ru3": {"isomer_shift_mm_per_s": 0.09, "quadrupole_coupling_mm_per_s": -0.02, "Vzz_1e21_V_per_m2": -0.3, "asymmetry": 0, "Vzz_axis": "along c", "contact_hyperfine_field_T": null}, "Ru4": {"isomer_shift_mm_per_s": 0.1, "quadrupole_coupling_mm_per_s": -0.01, "Vzz_1e21_V_per_m2": -0.068, "asymmetry": 0, "Vzz_axis": "along c", "contact_hyperfine_field_T": null}}, "mean_isomer_shift_mm_per_s": 0.09}, "structure": {"cell": {"a": 5.91, "c": 29.645}, "sites": [["Ba", "2c", 0, 0, 0.1307], ["Ba", "2c", 0, 0, 0.377], ["Ba", "2d", "1/3", "2/3", 0.0614], ["Ba", "2d", "1/3", "2/3", 0.2078], ["Ba", "2d", "1/3", "2/3", 0.5469], ["Ba", "2d", "1/3", "2/3", 0.6992], ["Sr", "1a", 0, 0, 0], ["Ca", "1b", 0, 0, 0.5], ["Ca", "2c", 0, 0, 0.2539], ["Ru", "2d", "1/3", "2/3", 0.332], ["Ru", "2d", "1/3", "2/3", 0.422], ["Ru", "2d", "1/3", "2/3", 0.824], ["Ru", "2d", "1/3", "2/3", 0.9147], ["O", "6i", 0.178, 0.822, 0.2981], ["O", "6i", 0.178, 0.822, 0.4559], ["O", "6i", 0.1782, 0.8218, 0.79], ["O", "6i", 0.1771, 0.8229, 0.9473], ["O", "6i", 0.4845, 0.5155, 0.377], ["O", "6i", 0.4853, 0.5147, 0.8688]], "relaxed_in": "r²SCAN", "starting_structure": "a calculated one from the Materials Project"}, "ground_state": {"method": "r²SCAN", "program": "dft", "energy_above_hull_meV_per_atom": 0, "magnetic_order": "antiferromagnetic"}, "notes_on_the_results": {"notes": ["At Ru1 the calculation gives a contact hyperfine field of size 47.0 T.", "At Ru2 the calculation gives a contact hyperfine field of size 47.0 T.", "At Ru3 the calculation gives a contact hyperfine field of size 47.1 T.", "At Ru4 the calculation gives a contact hyperfine field of size 47.0 T.", "By Löwdin's projections, Ru1's d orbitals hold 6.02 electrons, and dxy + dx²−y² − (dxz + dyz)/2 − dz² is 0.00, with z along the axis of Vzz; Ru2's d orbitals hold 6.02 electrons, and dxy + dx²−y² − (dxz + dyz)/2 − dz² is 0.00, with z along the axis of Vzz; Ru3's d orbitals hold 6.01 electrons, and dxy + dx²−y² − (dxz + dyz)/2 − dz² is 0.00, with z along the axis of Vzz. These counts move charge from anions to cations, so they compare only between sites with like neighbours, and to about 0.03 electron. A positive imbalance makes Vzz more positive, but uneven p orbitals, which aren't counted, often outweigh it.", "The remaining notes are on the crystal's structure and ground state.", "Without a U, the gap in r²SCAN of a compound with moments on an open d shell can be several times too narrow.", "The ground state leaves out spin–orbit coupling, which is strong on Ru, and can change or remove the moments, and with them the order and any gap."]}, "run_times": {"this_property": ["r²SCAN single point with electric field gradients (60 atoms, 96 k-points, spin-polarised): 6.3 min on 16 vCPUs (Intel Xeon).", "r²SCAN single point (60 atoms, 96 k-points, spin-polarised): 6.2 min on 16 vCPUs (Intel Xeon).", "Together these used 3.3 vCPU-hours."]}}